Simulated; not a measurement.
{"formula": "Ca2Nb2O7", "space_group": "C2/m", "property": "large polarons", "method": {"name": "r²SCAN, by Fröhlich's model and Feynman's solution of it, from the band masses, the Born charges and the vibrations at Γ", "program": "dft", "known_error": "In our tests on six simple semiconductors and halides, the electrons' coupling lay within 20% of the value that follows from measurements in five (listed by Devreese, arXiv:cond-mat/0004497) and was half of it in CuCl (whose measured phonon we took from memory), and holes, edges of d or f bands and compounds of Pb, Bi or Po weren't tested."}, "notes": ["Masses are in electron masses, at the polar phonons' energy from each band edge, and α is the Fröhlich coupling. The model leaves out short-range forces, which can trap a carrier whatever its α.", "Here k is in the reciprocal vectors of the cell that is given.", "The remaining notes are on the crystal's structure and ground state.", "In a wide-gap oxide of Ti, V, Nb, Ta, Mo or W, the gap in r²SCAN is typically 0 to 15% below the measured edge of absorption, by our tests."], "values": {"electron_frohlich_coupling": 6.12, "electron_polaron_binding_meV": null, "electron_polaron_mass_m_e": null, "hole_frohlich_coupling": null, "hole_polaron_binding_meV": null, "hole_polaron_mass_m_e": null, "mean_longitudinal_polar_phonon_meV": 70}, "structure": {"cell": {"a": 6.793, "b": 9.64, "c": 5.471, "beta": 101.02}, "sites": [["Ca", "4g", 0, 0.312, 0], ["Nb", "4i", 0.2532, 0, 0.3938], ["O", "2c", 0, 0, 0.5], ["O", "4i", 0.4321, 0, 0.7093], ["O", "8j", 0.2298, 0.1592, 0.2078]], "relaxed_in": "r²SCAN", "starting_structure": "a calculated one from the Alexandria database"}, "ground_state": {"method": "r²SCAN", "program": "dft", "energy_above_hull_meV_per_atom": 30, "magnetic_order": "none"}, "notes_on_the_results": {"notes": ["ε∞ is 3.37 and ε₀ is 11.0, and 1/ε∞ − 1/ε₀, as a mean over directions, is 0.200. The longitudinal polar modes that screen most lie between 36 and 113 meV. One mean stands for them only roughly.", "Electrons, at a point near k = (0.45, 0.05, 0.42): the conductivity mass is 3.8, and α uses ⟨√m⟩² = 4.7. Summed over the polar modes, α is 6.12, and with a mean phonon of 70 meV the length √(ħ/2mω) is 3.4 Å. The polaron is bound by 479 meV, and its mass is 60. With the band's anisotropy, the coupling adds to the polaron's mass, to first order, as α = 9.22 would in a round band. By direction and band, the masses run from about 1.3 to 18 or more, so one mass stands for them only roughly. The polaron's binding and mass count as no value, since so strongly coupled a carrier may well trap itself and hop, which a large polaron's model doesn't describe. Many carriers would lie further from the edge than the band was followed, so the conductivity mass and the polaron's mass are rough. Another valley at a point near k = (0.71, 0, 0.06), 0.10 eV further from the gap, is left out.", "Holes, at the zone-boundary point k = (0, 1, 0.5): the conductivity mass is 3.0, and α uses ⟨√m⟩² = 2.7. Summed over the polar modes, α is 4.67, and with a mean phonon of 70 meV the length √(ħ/2mω) is 4.5 Å. The polaron is bound by 350 meV, and its mass is 14. With the band's anisotropy, the coupling adds to the polaron's mass, to first order, as α = 5.81 would in a round band. By direction and band, the masses run from about 1.2 to 8.8 or more, so one mass stands for them only roughly. The polaron's mass is unsure, since at so strong a coupling it rises steeply with any error in α, and the carrier may trap itself. Many carriers would lie further from the edge than the band was followed, so the conductivity mass and the polaron's mass are rough. None of these numbers for the holes counts as a value, since in r²SCAN another valley at a point near k = (0, 0.96, 0), or a flat stretch of the band, lies within 0.05 eV of their edge, and the model leaves that out.", "Each band within 0.12 eV of an edge is calculated out to 0.4 Å⁻¹ from it, and interpolated smoothly between the calculated directions. The conductivity mass is from the carriers' mean squared speed in those bands, by Boltzmann's weights. Their kT is set to two fifths of the phonons' energy, so that a parabolic band's current would be carried at that energy.", "For the coupling and the range of masses, a band is taken as a parabola in each direction, which understates α and the polaron's mass where it flattens further out. Where it doesn't reach the phonons' energy, the parabola is fitted where it comes nearest to that, and is rough. In the coupling, a split-off band counts by its Boltzmann factor at 300 K, or is left out if it's over 0.04 eV away and flat in some direction. A polaron's mass is the conductivity mass times the factor that Feynman's whole solution gives for the ellipsoid that best fits its band.", "The remaining notes are on the crystal's structure and ground state.", "The crystal lies 30 meV per atom above another structure of this formula, in space group Pna2_1."]}, "run_times": {"this_property": ["r²SCAN DFPT Γ-point phonons, permittivity and Born charges with their ground state (11 atoms, 60 k-points, further k-points of its own for the field's response): 14 s on 16 vCPUs (AMD EPYC).", "r²SCAN single point with band energies, 2 runs (11 atoms, 60 k-points): 8 s (bands at 105 k-points) and 10 s (bands at 393 k-points) on 16 vCPUs (AMD EPYC).", "r²SCAN single point with band energies, 7 runs (11 atoms, 60 k-points): from 6 s (bands at 1 k-point) to 8 s (bands at 25 k-points) on 4 vCPUs (AMD EPYC), summing to 49 s.", "Together these used 12 vCPU-minutes."]}}